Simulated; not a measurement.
{"conductor": "Ru (hcp)", "boundary": "(20-21)[1-210] symmetric tilt boundary", "disorientation_deg": 31, "guest": "Mg", "series": ["The resistance that guests add to the (20-21)[1-210] symmetric tilt boundary of Ru (hcp)", "The resistance that Mg adds to conductors' grain boundaries"], "method": "Landauer transmission at zero bias between two semi-infinite perfect crystals, from plane-wave PAW DFT in our DFT code, in r²SCAN, PBEsol and LAK (the meta-GGA of Lebeda, Aschebrock and Kümmel), all on one structure. The junction's potential comes from a slab of 86 atoms, with about 15 Å or more of each crystal, k-points that span 38 Å or more, a Gaussian smearing of 0.1 eV and no search for lower electronic states. Each crystal's potential comes from a bulk run of its own. The plane waves fade out smoothly around 450 eV in r²SCAN, 360 eV in PBEsol and 570 eV in LAK. The conductance per area, G, is averaged over the electrons' energies at 300 K, with the atoms at rest, and is summed over 1,210 inequivalent k-points in r²SCAN, which the program refined. With G₁ and G₂ the perfect crystals' ballistic conductances, the specific resistance is 1/G − (1/G₁ + 1/G₂)/2, a formula that takes the arriving electrons' directions to be randomised. 1 fΩ m² is 10⁻¹⁵ Ω m². Those sizes and methods are of the cell with 4.18 guests per nm². The clean boundary has the same cutoffs, in its own repeat.", "structure_found_by": "The clean boundary is flat, ordered and at 0 K. 1,447 trials on interatomic potentials, ranked by the learned potential PET-MAD, proposed its forms. r²SCAN relaxed the best in a periodic bicrystal, whose boundaries are about 13 Å apart, and this is the lowest that ended soundly, or the simplest that ties with it. It was then set between two perfect crystals at r²SCAN's lattice, which were held at the offset of that bicrystal's grains, and r²SCAN relaxed the 19 Å between them again, in a slab with about 7 Å or more of each. At 1.39 guests per nm², a learned potential proposed the guest's sites, r²SCAN relaxed 6 of them, and the lowest sound one was taken. Each denser cell starts from that site in a smaller repeat, with no new search, so it needn't be the lowest form at its coverage, and whether it would form wasn't calculated. Every cell was relaxed as a bicrystal with guests at one of its two boundaries, whose grains could part and slide, and then between perfect crystals as the clean one was. The guests are an ordered array, and not a random one. The dilute guest had no moment over 0.1 μB, so no cell has spin.", "tests": "On 15 ordered grain boundaries in 11 conductors, 25 Å of each crystal in the slab changed the resistance by at most 0.5%. Relaxing a region about 10 Å thicker around each of those boundaries changed its resistance by at most 2%. As a second code, SIESTA with TBtrans repeated 200 of our smaller ordered boundaries in PBEsol, on the same structures and by the same formula. Of those, 95 had a guest, and 183 were drawn at random. It gave no result on 2 more. Our DFT code's whole resistance differed from SIESTA's by a median 1.3%, and by at most 20%. In seven null tests, in which the guest was the host's own atom in a shaken supercell, the resistance came within 1.5% of the clean boundary's, and our margin for a real change is twice that. Without the refined run, what the guests add in the main method moved by a median 0.2% of the clean boundary's resistance, and by at most 3%, in 51 cells of 19 cases. A null test at copper's coherent twin was then 3.6% off, so without that run the margin is 7% at a boundary that reflects under a tenth.", "lab_check": "We found no usable measurement of what a known amount of an impurity adds to a boundary's resistance. On elemental metals' clean boundaries this method missed its lab check, as in earlier studies, since real polycrystals resisted up to several times as much.", "the_dilute_site": {"about": "In r²SCAN, PBEsol and RPBE, on r²SCAN's structures, scaled to each method's lattice, at a fixed length and at 0 K. A negative energy favours the boundary over the guest's lowest site in the bulk. In 20 tests, twice the area moved such an energy by about 0.04 eV on average (3 to 6% of the mean size), and by 0.2 eV at most. The lab check above isn't of these energies.", "sort": "in place of Ru", "distance_from_the_boundary's_plane_A": 0.0}, "by_coverage": [{"guests_per_nm2": 1.39, "guests'_spacing_along_their_rows_and_between_those_A": [8.1, 8.9], "doubts": ["Some of these results are doubtful; see the notes after them."], "results": {"r²SCAN": {"specific_resistance_fOhm_m2": 0.566, "conductance_per_fOhm_m2": 0.8113, "perfect_crystal's_ballistic_conductance_per_fOhm_m2": 1.5, "percent_of_channels_reflected": 46.0, "program's_estimate_of_the_k_sum's_error_in_the_conductance_percent": 0.8}, "PBEsol": {"specific_resistance_fOhm_m2": 0.573, "conductance_per_fOhm_m2": 0.8049, "perfect_crystal's_ballistic_conductance_per_fOhm_m2": 1.49, "percent_of_channels_reflected": 46.1, "program's_estimate_of_the_k_sum's_error_in_the_conductance_percent": 0.8}, "LAK": {"specific_resistance_fOhm_m2": 0.566, "conductance_per_fOhm_m2": 0.8123, "perfect_crystal's_ballistic_conductance_per_fOhm_m2": 1.5, "percent_of_channels_reflected": 46.0, "program's_estimate_of_the_k_sum's_error_in_the_conductance_percent": 0.8}}, "clean_boundary's_specific_resistance_fOhm_m2": {"r²SCAN": 0.466, "PBEsol": 0.472, "LAK": 0.466}, "added_resistance_fOhm_m2": {"r²SCAN": 0.1, "PBEsol": 0.101, "LAK": 0.1}, "added_as_percent_of_the_clean": {"r²SCAN": 21, "PBEsol": 21, "LAK": 21}, "agreement": "All 3 methods with a value have it raise the resistance, by 21%.", "in_r²SCAN": {"guest's_neighbours_within_1.25_times_its_shortest_bonds_A": {"Ru": [2.72, 2.72, 2.73, 2.73, 2.75, 2.75, 2.81, 2.81, 2.84, 2.84, 2.84, 2.84]}, "widening_over_the_clean_boundary_A": 0.03, "grains'_slide_from_the_start_A": 0.0, "largest_change_in_a_distance_under_3.5_A_from_the_start_A": 0.01, "guest's_Bader_charge_e": 1.59}, "notes_on_the_results": {"doubts": ["In r²SCAN and PBEsol and LAK this cell or the clean one lacks the second, refined self-consistent run, so their difference is less sure.", "In the transmission's longer slab r²SCAN leaves a force of 0.17 eV/Å on a relaxed atom."]}}, {"guests_per_nm2": 4.18, "guests'_spacing_along_their_rows_and_between_those_A": [2.7, 8.8], "doubts": ["Some of these results are doubtful; see the notes after them."], "results": {"r²SCAN": {"specific_resistance_fOhm_m2": 0.796, "conductance_per_fOhm_m2": 0.6839, "perfect_crystal's_ballistic_conductance_per_fOhm_m2": 1.5, "percent_of_channels_reflected": 54.5, "program's_estimate_of_the_k_sum's_error_in_the_conductance_percent": 0.7}, "PBEsol": {"specific_resistance_fOhm_m2": 0.796, "conductance_per_fOhm_m2": 0.6823, "perfect_crystal's_ballistic_conductance_per_fOhm_m2": 1.49, "percent_of_channels_reflected": 54.3, "program's_estimate_of_the_k_sum's_error_in_the_conductance_percent": 0.7}, "LAK": {"specific_resistance_fOhm_m2": 0.804, "conductance_per_fOhm_m2": 0.6809, "perfect_crystal's_ballistic_conductance_per_fOhm_m2": 1.5, "percent_of_channels_reflected": 54.7, "program's_estimate_of_the_k_sum's_error_in_the_conductance_percent": 0.7}}, "clean_boundary's_specific_resistance_fOhm_m2": {"r²SCAN": 0.466, "PBEsol": 0.472, "LAK": 0.466}, "added_resistance_fOhm_m2": {"r²SCAN": 0.33, "PBEsol": 0.324, "LAK": 0.338}, "added_as_percent_of_the_clean": {"r²SCAN": 71, "PBEsol": 69, "LAK": 72}, "agreement": "All 3 methods with a value have it raise the resistance, by 69% to 72%.", "in_r²SCAN": {"guest's_neighbours_within_1.25_times_its_shortest_bonds_A": {"Ru": [2.7, 2.7, 2.72, 2.72, 2.82, 2.82, 2.89, 2.89, 2.89, 2.89], "Mg": [2.7, 2.7]}, "widening_over_the_clean_boundary_A": 0.1, "grains'_slide_from_the_start_A": 0.01, "largest_change_in_a_distance_under_3.5_A_from_the_start_A": 0.06, "guest's_Bader_charge_e": 1.56}, "notes_on_the_results": {"doubts": ["In r²SCAN and PBEsol and LAK this cell or the clean one lacks the second, refined self-consistent run, so their difference is less sure.", "In the transmission's longer slab r²SCAN leaves a force of 0.17 eV/Å on a relaxed atom."]}}], "the_boundary": {"about": "In r²SCAN, for the clean boundary in the periodic bicrystal. A bond joins atoms within 3.24 Å. An atom is disturbed if its neighbours lie, as a root mean square, over a tenth of the shortest bond from their places in either grain.", "lattice_constants_A": [2.704, 2.704, 4.262], "energy_J_m2": 1.03, "excess_volume_A3_per_A2": 0.12, "repeat's_area_A2": 23.9, "the_boundary's_plane_is": "a mirror", "disturbed_atoms_per_nm2": 25.1, "net_bonds_missing_per_nm2": 12.5, "shortest_distances_A": {"bicrystal": {"Ru–Ru": 2.35}, "bulk": {"Ru–Ru": 2.64}}}, "structure_at_4.18_guests_per_nm2": {"guest's_place_among_the_atoms_between_counted_from_0": 16, "repeat_in_the_plane_A": [[2.7041, 0.0, 0.0], [-1.352, 8.8405, 0.0]], "lower_crystal": {"fills_the_heights_below_A": 2.881, "vectors_A": [[-2.7041, 0.0, 0.0], [-1.3521, -8.8405, 0.0], [0.0, -4.1101, 1.1291]], "atoms_A": [["Ru", 1.351, 1.239, 6.739], ["Ru", 2.703, -0.609, 8.056]]}, "atoms_between_A": [["Ru", -0.001, 4.729, 3.363], ["Ru", 1.351, 6.988, 3.539], ["Ru", -0.001, 0.618, 4.48], ["Ru", 1.351, 2.881, 4.665], ["Ru", 1.351, 5.346, 5.604], ["Ru", -0.001, 7.607, 5.804], ["Ru", 1.351, 1.234, 6.73], ["Ru", -0.001, 3.498, 6.929], ["Ru", -0.001, 5.984, 7.889], ["Ru", 1.351, 8.249, 8.044], ["Ru", -0.001, 1.843, 9.028], ["Ru", 1.351, 4.097, 9.161], ["Ru", 1.352, 6.574, 10.094], ["Ru", 1.352, 0.017, 10.338], ["Ru", 1.352, 2.475, 11.234], ["Ru", 0.0, 4.708, 11.419], ["Mg", 0.0, 7.147, 12.583], ["Ru", 0.0, 0.67, 12.582], ["Ru", 0.001, 4.707, 13.746], ["Ru", 1.353, 2.474, 13.931], ["Ru", 1.353, 0.017, 14.827], ["Ru", 1.353, 6.573, 15.071], ["Ru", 1.353, 4.096, 16.004], ["Ru", 0.001, 1.842, 16.137], ["Ru", 1.353, 8.247, 17.121], ["Ru", 0.001, 5.983, 17.276], ["Ru", 0.001, 3.497, 18.236], ["Ru", 1.353, 1.233, 18.435], ["Ru", 0.001, 7.606, 19.361], ["Ru", 1.354, 5.344, 19.561], ["Ru", 1.354, 2.88, 20.5], ["Ru", 0.002, 0.617, 20.685], ["Ru", 1.354, 6.986, 21.626], ["Ru", 0.002, 4.728, 21.802]], "upper_crystal": {"fills_the_heights_above_A": 22.284, "vectors_A": [[2.7041, 0.0, 0.0], [1.3521, 8.8405, 0.0], [0.0, 4.1101, 1.1291]], "atoms_A": [["Ru", 0.002, 7.609, 19.367], ["Ru", -1.35, 9.457, 20.684]]}}, "run_times": ["r²SCAN relaxation between two leads, in our DFT code (58 atoms): 13 s on one H200.", "r²SCAN relaxation of a bicrystal and its third vector, in our DFT code, 2 runs (132 atoms): 54 to 213 s each on 32 vCPUs (AMD EPYC, AMD EPYC 9755).", "r²SCAN relaxation between two leads, in our DFT code, 2 runs (58 to 174 atoms): 90 to 1,161 s each on 32 vCPUs (AMD EPYC 9755, Intel Xeon).", "r²SCAN transmission in our DFT code (258 atoms): 331 s on one H100.", "PBEsol transmission in our DFT code (258 atoms): 289 s on one H100.", "LAK transmission in our DFT code (258 atoms): 424 s on one H100.", "r²SCAN transmission in our DFT code, 2 runs (86 atoms): 397 to 1,707 s each on 32 vCPUs (AMD EPYC, AMD EPYC 9755).", "PBEsol transmission in our DFT code, 2 runs (86 atoms): 585 to 2,590 s each on 32 vCPUs (Intel Xeon).", "LAK transmission in our DFT code, 2 runs (86 atoms): 2,011 to 2,266 s each on 32 vCPUs (AMD EPYC, AMD EPYC 9755).", "r²SCAN relaxation of a bicrystal and its third vector, in our DFT code, 2 runs (44 atoms): 81 to 116 s each on 16 vCPUs (Intel Xeon)."]}